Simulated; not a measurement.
{"formula": "AgMgCo2F8", "space_group": "Amm2", "property": "piezoelectric response", "method": {"name": "r²SCAN+U (U = 2.3 eV on Co), from the Berry phases and stresses of strained cells, the Born charges and the vibrations at Γ, at 0 K, with those charges from Berry phases, and with the electronic permittivity in HSE06, in its magnetic order", "program": "dft", "known_error": "In our tests of r²SCAN on three crystals like wurtzite, d₃₃ was 2 to 20% from the measured one, and a soft crystal's coefficients, or those whose electrons' and atoms' parts largely cancel, can be much further off; none of those tests was on a magnet."}, "notes": ["Perturbation theory here doesn't take r²SCAN with spin, so the electronic permittivity, on which k² and g rest in part, is HSE06's. In our tests HSE06's electronic permittivity was 5% below the measured one in MnO, and 7 to 25% below PBEsol+U's in four oxides.", "The coefficients are the independent ones of one domain, in Voigt's notation, with x along a and y in the plane of a and b. e is for a held strain, and d for a free crystal. Both change sign in the inverted crystal.", "The remaining notes are on the crystal's structure and ground state.", "r²SCAN+U can choose the wrong magnetic order, or give one to a crystal that really has none.", "With a U, an order of the d orbitals can distort a crystal far more than it really does."], "caution": "Some of these results are doubtful; see the notes after them.", "values": {"largest_longitudinal_e_C_per_m2": null, "largest_longitudinal_d_pC_per_N": null, "largest_shear_d_pC_per_N": null, "size_of_hydrostatic_d_pC_per_N": null, "largest_longitudinal_g_mV_m_per_N": null, "largest_thickness_coupling_k2_percent": null, "largest_shear_thickness_coupling_k2_percent": null, "largest_clamped_film_e31f_C_per_m2": null, "largest_harvesting_figure_GPa": null, "e_C_per_m2": null, "d_pC_per_N": null}, "structure": {"cell": {"a": 6.513, "b": 6.692, "c": 6.7}, "sites": [["Ag", "2a", 0, 0, 0], ["Mg", "2b", 0.5, 0, 0.0021], ["Co", "4c", 0.2604, 0, 0.5017], ["F", "4c", 0.2803, 0, 0.2069], ["F", "4c", 0.2802, 0, 0.7969], ["F", "4d", 0, 0.1843, 0.5061], ["F", "4e", 0.5, 0.201, 0.5]], "relaxed_in": "r²SCAN+U (U = 2.3 eV on Co)", "starting_structure": "a calculated one from the Alexandria database"}, "ground_state": {"method": "r²SCAN+U", "program": "dft", "energy_above_hull_meV_per_atom": 43, "magnetic_order": "antiferromagnetic"}, "notes_on_the_results": {"notes": ["The numbers that follow are only as calculated, and are too unsure to count as results. With the atoms free, the lowest eigenvalue of the elastic constants, which counts a shear's constant twice, is 1.1 GPa. That rests on the vibration at 107 cm⁻¹, a small error in which would change it greatly, so the calculation can't tell whether the crystal is mechanically stable.", "Piezoelectric stress coefficients, with x along a and y in the plane of a and b: e₁₅ = −0.01, e₂₄ = 0.05, e₃₁ = 0.00, e₃₂ = 0.01 and e₃₃ = −0.01 C/m². Strain coefficients, for a free crystal, as calculated but too unsure to count: d₁₅ = −20.1, d₂₄ = 3.5, d₃₁ = 0.0, d₃₂ = 0.1 and d₃₃ = 0.0 pC/N.", "Elastic constants, with the atoms free and no field: C₁₁ = 180, C₁₂ = 77.1, C₁₃ = 91.7, C₂₂ = 198, C₂₃ = 26.5, C₃₃ = 205, C₄₄ = 14.2, C₅₅ = 0.5 and C₆₆ = 24.4 GPa.", "The longitudinal e is largest in size along (x, y, z) = (0.00, 0.83, 0.56), at +0.04 C/m². Of that, −0.02 comes from the electrons with the atoms held, and +0.06 from the atoms' shifts, to which the vibration at 60 cm⁻¹ (100% F, by kinetic energy) gives +0.05.", "A plate's most nearly longitudinal thickness vibration has a coupling k² of under 0.1%, however the plate is cut. A shear thickness vibration's k² is up to 0.3%, with the normal along a. Its motion is along (x, y, z) = (0.00, 0.00, 1.00), with an e of 0.01 C/m² in size and a stiffness at zero field of 0.5 GPa. The static permittivity along that normal is 7.5.", "In a film that its substrate holds in the plane, the transverse coefficient e₃₁,f, which is the charge on its faces for a stretch in the plane, is up to 0.10 C/m² in size, with the film's normal along (x, y, z) = (0.00, 0.96, 0.28). With that normal, e₃₁,f is −0.10 C/m² for a stretch along (x, y, z) = (0.00, −0.28, 0.96), against −0.04 for one across that. Of the −0.10, +0.04 comes from the electrons with the atoms held, and −0.14 from the atoms' shifts, to which the vibration at 60 cm⁻¹ (100% F, by kinetic energy) gives −0.12. The harvesting figure e₃₁,f²/ε is up to 0.13 GPa, with the normal along (x, y, z) = (1.00, 0.00, 0.06), where e₃₁,f is 0.09 C/m² in size and the film's relative permittivity is 7.5.", "The strain coefficients d are too unsure to count one by one, since together they would change by more than a quarter with C₁₁, C₂₂, … C₆₆ each 1 GPa stiffer and the vibrations stiffer by their likely error. Most of that change comes from the elastic constants. So stiffened, the largest longitudinal d would be 1.1 pC/N, a plate's largest voltage coefficient g would be 18.7 mV m/N and the largest shear coefficient would be 2.9 pC/N. The hydrostatic coefficient, which is the polarisation that an equal pressure on all sides gives, is less sensitive, and is 0.0 pC/N in size. For a field along the polar axis, in whichever sense gives the larger result, the least of the three principal strain coefficients is 0.0 pC/N. That is no further from zero than its error of 0.8 pC/N, so its sign isn't settled.", "No total e here reaches 0.1 C/m², and two programs' values can differ by 0.02 C/m², so e and the figures that follow from it are rough.", "Those oversensitive figures came out as follows: the largest longitudinal d 7.7 pC/N, a plate's largest g 126.3 mV m/N and the largest shear coefficient 20.1 pC/N.", "For comparison, the crystal was relaxed again and calculated wholly in PBEsol, with a U of 5 eV on Ag and 3.32 eV on Co. Its volume there is 0.2% smaller, and its space group is Cmmm. Its gap on the k-mesh is then 0.23 eV. That gives a crystal whose symmetry forbids the effect. That relaxation, and any run in PBEsol with phonons or Berry phases, count in this record's times, but not in its values.", "The remaining notes are on the crystal's structure and ground state.", "The crystal's structure is within 0.1 Å of space group Cmmm.", "The crystal's relaxation began in space group Cmmm with 12 atoms in the primitive cell, and didn't keep that symmetry.", "The crystal has moments on Ag, which has no U, and in our tests on such compounds the gap in r²SCAN+U was typically a third of HSE06's."]}, "run_times": {"this_property": ["r²SCAN+U finite-difference Γ-point phonons with their ground state (24 atoms, 128 k-points, spin-polarised): 26 min on 16 vCPUs (Intel Xeon).", "r²SCAN+U single point with Berry-phase polarisation, 34 runs (24 atoms, spin-polarised): from 21 s (7×7×7 k-mesh) to 4.1 min (6×6×6 k-mesh) on 16 vCPUs, summing to 78 min.", "HSE06 single point (24 atoms, 32 k-points, spin-polarised): 28 min on 16 vCPUs (Intel Xeon).", "HSE06 DFPT permittivity and Born charges with their ground state (24 atoms, 32 k-points, spin-polarised): 2.0 h on 32 vCPUs (Intel Xeon).", "PBEsol+U single point, 4 runs (24 atoms, spin-polarised): from 9 s to 28 s (both of those: 16 k-points, light settings) on 4 vCPUs (Intel Xeon), summing to 88 s.", "PBEsol+U single point (24 atoms, 128 k-points, spin-polarised): 30 s on 16 vCPUs (Intel Xeon).", "PBEsol+U search for the lowest filling of the orbitals, 2 runs (24 atoms, 16 k-points, spin-polarised, light settings): 31 s to 6.7 min each on 4 vCPUs (Intel Xeon).", "PBEsol+U relaxation, 2 runs (24 atoms, spin-polarised): 25 s (72 k-points, 7 steps) and 29 s (128 k-points, 2 steps) on 16 vCPUs (Intel Xeon).", "Together these used 99 vCPU-hours."]}}